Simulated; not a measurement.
{"formula": "Y7Au2Te2", "space_group": "Imm2", "property": "core-level shift in X-ray photoemission", "of": {"line": "Au 4f", "reference": "gold, in space group 225"}, "method": {"name": "r²SCAN without spin–orbit coupling, with a core electron lifted to the Fermi level on one atom in a supercell of 33 atoms, and the valence electrons relaxed (ΔSCF). Our own script subtracts the reference crystal's result", "program": "VASP 6.6.1", "known_error": "Our only tests on magnets were ten lines of Fe, Co, Ni, NiO, Co₃Sn₂S₂, CuBi₂O₄ and VN (to which r²SCAN gives moments), of which divalent Cu's lay 1.5 eV below the measured one, and the others from 0.7 below to 0.4 above, while in ionic oxides without moments most lines were about 1 eV too high."}, "notes": ["A positive shift is a higher binding energy than the reference's. The initial-state part is from the level's depth in the ground state, and the screening part is positive where the hole is screened less well than in the reference. Satellites, vibrations and surfaces are left out.", "The level's depth is from the crystal's own cell, and the screening part from two runs of the supercell with the same settings, with the hole and without. There the hole's atom is a species of its own, and the others may have softer PAW files.", "The reference was calculated at its measured structure."], "caution": "The crystal's structure or ground state is in some doubt; see the notes after the results.", "structure": {"cell": {"a": 4.055, "b": 15.596, "c": 9.824}, "sites": [["Y", "2a", 0, 0, 0], ["Y", "4d", 0, 0.1252, 0.4123], ["Y", "4d", 0, 0.3153, 0.6193], ["Y", "4d", 0, 0.3589, 0.261], ["Au", "4d", 0, 0.2383, 0.9219], ["Te", "2a", 0, 0, 0.6624], ["Te", "2b", 0, 0.5, 0.7567]], "relaxed_in": "r²SCAN", "starting_structure": "a calculated one from the Materials Cloud three-dimensional crystals database, as copied in the data set Massive Atomic Diversity"}, "values": {"binding_energy_from_the_fermi_level_eV": 84.92, "binding_energy_shift_eV": 0.92, "initial_state_part_eV": 1.08, "screening_part_eV": -0.16, "counted_from": "the Fermi level", "reference_counted_from": "the Fermi level"}, "ground_state": {"method": "r²SCAN", "program": "our DFT code", "energy_above_hull_meV_per_atom": 0, "magnetic_order": "ferromagnetic", "kind_of_order_is_decided_in_this_method": false}, "notes_on_the_results": {"notes": ["The spins were started in the crystal's ferromagnetic order. The reference, gold, is calculated with no moments allowed, so any shift includes what the moments themselves do.", "The remaining notes are on the crystal's structure and ground state.", "Learned potentials relaxed some other structures of this formula and put them higher, and DFT didn't calculate them, so one may still be lower.", "The magnetic order is undecided, since a rougher run with opposed spins, which are slight within the atomic spheres, ended near or below parallel spins and wasn't followed up. DFT often gives a metal weak moments that the real one lacks, so this one's may not be real."]}, "run_times": {"this_property": ["VASP, r²SCAN ground state with its core levels, 2 runs: 14 s (1 atom, 23×23×23 k-mesh) and 13 min (11 atoms, 288 k-points, spin-polarised) on 16 vCPUs.", "VASP, r²SCAN ΔSCF core-level binding energy from a ground state and a core-hole run, 2 runs: 2.1 min (27 atoms, 4×4×4 k-mesh) and 49 min (33 atoms, 32 k-points, spin-polarised) on 16 vCPUs (AMD EPYC).", "Together these used 17 vCPU-hours.", "Its runs, timed or not, include those on its reference."]}}